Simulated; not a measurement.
{"defect": "a vacancy of O", "passivant": "2 H", "place": "1.0 Å into the β-Ga₂O₃ from interface 1, β-Ga₂O₃(-201) under amorphous SiO₂", "stack": "amorphous SiO₂ on β-Ga₂O₃(-201)", "series": ["the passivants of one O vacancy (at O124, a vacancy of O) in a stack of amorphous SiO₂ on β-Ga₂O₃(-201), by the passivant"], "model": "The clean cell has 249 atoms and is 10.6 × 10.6 Å in the plane. It repeats 14 Å of β-Ga₂O₃ and 13 Å of amorphous SiO₂, with no vacuum. The periodic stack has 14 Å of β-Ga₂O₃(-201), at its own lattice, and 13 Å of amorphous SiO₂, with two abrupt interfaces and no hydrogen. The glass was melted and quenched between the crystal's faces, with springs to keep the crystal whole, on the learned potential NEP89, and then annealed on the learned potential PET-MAD, while a restraint kept the layers from polarising along the normal. This one was chosen from 8 that r²SCAN relaxed, by their energies, gaps, built-in fields and odd coordinations. r²SCAN aged it by keeping whichever of 210 local disturbances lowered it, and relaxed its atoms and its period. In r²SCAN its highest filled orbital is a tail state, mostly on one O atom. It is one model of many possible local structures. In HSE06 the clean stack has filled states on O up to 0.4 eV over the crystal's valence edge, which can take a hole from a defect.", "method": "Plane-wave PAW DFT in our DFT code, with waves that fade out about a cutoff of 510 eV and end at 561, the one k-point (¼, ¼, ¼) and 0.01 eV of Gaussian smearing. The meta-GGA r²SCAN and the screened hybrid HSE06 each relaxed all the atoms, at a fixed lattice. The learned potential PET-MAD, which knows no charge, relaxed 52 starts of the bare defect and 100 with the passivant, and proposed their forms. Rough neutral single points, and then the relaxed states' orbitals, suggested which charges could be stable with the Fermi level between about -0.9 and 5.8 eV on HSE06's scale below. No charge past ±4 was tried, nor past ±2 in a cell that differs from the clean one only by an O atom or an added H. r²SCAN relaxed the likeliest forms, and any that were built by rule, with the charge +2, +1 or 0 when bare and +4, +3, +2, +1 or 0 with the passivant. In each charge that the bare defect or the passivated one held, it also relaxed any new form among the lowest two that another learned potential found from those forms and 32 or more distortions. For the bare and the passivated defect that search had two rounds, whose starts and forms are counted together, repeats included. The second had more and other distortions, and handed up to twice as many forms to r²SCAN. In the end, in the model of the images, one Gaussian and its dipole were replaced, unless that gave a lower energy, by three Gaussian charges of either sign, at the defect's centre and 4 Å above and below it, which add up to its own and are fitted to the far atoms' potential. The forms were then ranked again. HSE06 relaxed the lowest of them, and further starts. Each charge's lowest state was then solved again with a free spin and a search for lower electronic states. A charge counts only if it stays at the defect, and its periodic images are removed by this study's own solution of Komsa and Pasquarello's model for layered dielectrics. The single points are only of the charges that HSE06 holds. So small a cell can't show a shallow level. A layer's band edges are calculated apart, in the same functional on a k-mesh, and lined up by the potential at its inner atoms. They are the bulk material's, and lack a thin layer's confinement, though a monolayer's are those of the lone sheet. A crystal's have r²SCAN's shift from spin–orbit coupling, which nothing else has, and a glass's lie in the tails of its bands. No energy has vibrations or temperature.", "known_errors": "Against 10 measured activation energies of H₂'s reaction with dangling bonds and of the H's loss, with zero-point terms, HSE06 was 0.35 eV off on average (16% of their size). That missed our marks, but beat predicting no change between like cases. The others' mean misses were: HISS 0.36 eV (17%), r²SCAN 0.39 eV (18%). At the Si and Ge of a channel, its barriers counted from H₂ in the gas were on average 0.33 eV too low (21%), and its energies to free an H atom 0.48 eV too high (18%). Some of the measured barriers count from H₂ dissolved in the oxide, which could move that first error by 0.1 eV (6%) either way. Those are all in Si, SiGe, SiC or SiO₂, and no other material's, passivant's or step's energy was checked. r²SCAN's anharmonic X–H stretches were on average 2.6% from 12 measured ones, some of them on free surfaces. That failed our check, as it did no better between like cases than predicting no change. Against 10 measured levels of dangling bonds at Si and SiC under SiO₂, HSE06 was 0.58 eV off on average (28% of the gap). That failed our check, as it did no better between like cases than predicting no change. On Si its +1/0 levels were on average 0.31 eV too low (28%), and its 0/−1 levels 0.13 eV too high (12%). On SiC those of a C adatom over a second-layer C, which may not be the measured centre, were 2.01 eV too high (62%). Against 46 measured levels of main-group defects in bulk crystals, placed in the middle of such stacks' channels, HSE06 gave a value for 43, and was 0.13 eV off on average (7% of the gap). That missed our marks, but beat predicting no change between like cases. Against 24 measured levels of transition metals placed likewise, HSE06 was 0.18 eV off on average (13% of the gap). That passed our check. Against 9 measured levels in insulators, which are less surely assigned, HSE06 gave a value for 7, and was 0.54 eV off on average (8% of the insulator's calculated gap), mostly too low. That missed our marks, but beat predicting no change between like cases. Against 36 measured valence offsets at insulators, HSE06 was 0.73 eV off on average (36% of their size), mostly too low. That missed our marks, but beat predicting no change between like cases. HSE06's isotropic hyperfine couplings were a median of 22% from 9 measured ones. That missed our marks, but beat predicting no change between like cases. This stack's HSE06 barrier for holes from β-Ga₂O₃ into amorphous SiO₂, as a mean over its interfaces, is 0.39 eV (39%) under the median of 3 laboratories' measurements, which span 0.8 eV. A 4×4 k-mesh moved r²SCAN's formation energies of seven defects by up to 0.03 eV (about 1%) in a stack on Si that is 12 Å wide, and a Si vacancy's by 0.18 eV (about 5%) in one of 11 Å. The search for forms had one round unless the method says two, and it can miss a lower one, above all in a glass. After one round, a harder search put some charge over 0.1 eV lower in r²SCAN in 18 of 70 random defects, by 0.55 eV on average (19% of those formation energies) and up to 1.3. After two, a third round did so in 8 of 50 others, by 0.47 eV on average (23% of those formation energies) and up to 1.0. A state with fewer than two unpaired electrons had our DFT code's light search for lower electronic states, and its standard one lowered none of 180 such states. In 139 defects, VASP's r²SCAN levels on the same structures differed by 0.02 eV on average (0.8% of the first layer's HSE06 gap). In 73 cases drawn at random, a wider search from another seed found a passivated form over 0.1 eV lower in r²SCAN for 21, by up to 3.44 eV (74% of its binding energy). In 69 cases, VASP's r²SCAN binding energy on the same structures differed by 0.03 eV on average (0.5%).", "notes": ["In HSE06's charge +4 the passivant has left the vacancy's neighbours, and bonds only to O138 and O137. That charge's energies and levels are those of the open vacancy with the passivant beside it.", "In HSE06's charge +3 the passivant has left the vacancy's neighbours, and bonds only to O138 and O137. That charge's energies and levels are those of the open vacancy with the passivant beside it.", "The lone interstitial: In HSE06's charge +1 it brings the new bond O230–H250. In HSE06's charge −1 it brings the new bonds Ga56–O245, Si167–H250 and Si175–O210.", "With the passivant: In HSE06 these atoms have left their sites in the clean stack, by up to 1.8 Å: in charge +4 and +3, Si165; in charge +2 and +1, Si165 and O227. The energies and levels of such a charge include that rearrangement.", "With the passivant: In charge +2 it lies 0.1 Å into the amorphous SiO₂ from interface 1, β-Ga₂O₃(-201) under amorphous SiO₂.", "With the passivant: In charge +1 it lies 0.2 Å into the amorphous SiO₂ from interface 1, β-Ga₂O₃(-201) under amorphous SiO₂."], "conventions": "Edges, levels and orbitals count from each functional's own valence edge of β-Ga₂O₃, where that layer comes nearest to the bare defect, though a lone interstitial inside that layer counts from the edge at its own place. A built-in field makes that edge vary with depth, which moves any energy that changes the charge. A binding energy is what it takes to remove the passivant, and a reaction energy is negative where passivation gives energy off. An energy at an edge or at mid-gap has the Fermi level there in β-Ga₂O₃, and each defect in its lowest held charge. Atoms keep their numbers in the clean stack, added ones follow those, and z runs across the layers. Each near atom is at its periodic image nearest the defect, so a bond may cross the cell's edge. An IAO charge is an atom's charge in our DFT code's intrinsic atomic orbitals.", "band_edges_eV": {"HSE06": {"β-Ga₂O₃": {"valence": 0.0, "conduction": 4.19}, "amorphous SiO₂": {"valence": -0.86, "conduction": 6.62}}, "HISS": {"β-Ga₂O₃": {"valence": 0.0, "conduction": 5.35}, "amorphous SiO₂": {"valence": -0.9, "conduction": 7.64}}, "TASK": {"β-Ga₂O₃": {"valence": 0.0, "conduction": 4.22}, "amorphous SiO₂": {"valence": -0.95, "conduction": 7.54}}, "r²SCAN": {"β-Ga₂O₃": {"valence": 0.0, "conduction": 3.02}, "amorphous SiO₂": {"valence": -0.86, "conduction": 5.5}}, "G₀W₀ from HSE06, in the bulk crystal, on HSE06's scale, with no like correction to the defect's levels": {"known_error": "G₀W₀'s edges aren't shown to be better than the hybrids'. It has no vertex terms or vibrations, its gap of Si is 1.41 eV, or 26% over the 1.12 measured at room temperature, and a start from r²SCAN made seven crystals' gaps 6 to 15% narrower.", "β-Ga₂O₃": {"valence": -1.09, "conduction": 4.38}}}, "binding_energy_eV": {"against 2 free H atoms": {"with both in charge +2": {"HSE06": 5.49, "HISS": 5.48, "r²SCAN": 5.63}, "with both in charge +1": {"HSE06": 5.36, "HISS": 5.29, "r²SCAN": 5.53}, "with both in charge 0": {"HSE06": 5.89, "HISS": 6.25, "r²SCAN": 5.95}, "at the valence edge": {"HSE06": 9.25, "HISS": 10.63, "r²SCAN": 7.47}, "at mid-gap": {"HSE06": 5.49, "HISS": 5.48, "r²SCAN": 5.63}, "at the conduction edge": {"HSE06": 5.89, "HISS": 6.25, "r²SCAN": 5.95}}, "against 2 separate atoms of interstitial H, as found at one place 5.9 Å into the amorphous SiO₂": {"at the valence edge, where HSE06 gives that the charge +1": {"HSE06": -0.68, "r²SCAN": -0.78}, "at mid-gap, where HSE06 gives that the charge +1": {"HSE06": -0.24, "r²SCAN": 0.41}, "at the conduction edge, where HSE06 gives that the charge −1": {"r²SCAN": 1.18}}}, "reaction_energy_at_mid-gap_eV": {"exchanging atoms with H₂ molecules": {"HSE06": -0.96, "HISS": -0.96, "r²SCAN": -0.97}}, "effect on the gap of β-Ga₂O₃": {"bare, it has a deep level in the gap; with the passivant, it has a deep level in the gap, but in charge +4 the passivant has left the vacancy": ["HSE06", "HISS", "TASK", "r²SCAN"]}, "lowest_held_charges_as_the_Fermi_level_rises_through_that_gap": {"bare": {"HSE06": ["+2", "0"], "HISS": ["+2", "0"], "TASK": ["+2", "0"], "r²SCAN": ["+2", "0"]}, "passivated": {"HSE06": ["+4", "+2", "0"], "HISS": ["+4", "+2", "0"], "TASK": ["+4", "+2", "0"], "r²SCAN": ["+4", "+2", "0"]}}, "charge_transition_levels_eV": {"bare": {"+2/+1, which are never the lowest together in HSE06": {"HSE06": 3.74, "HISS": 4.52, "TASK": 3.34, "r²SCAN": 2.81}, "+2/0": {"HSE06": 3.49, "HISS": 4.28, "TASK": 2.92, "r²SCAN": 2.59}, "+1/0, which are never the lowest together in HSE06": {"HSE06": 3.24, "HISS": 4.04, "TASK": 2.49, "r²SCAN": 2.37}}, "passivated": {"+4/+3, which are never the lowest together in HSE06": {"HSE06": 3.13, "HISS": 3.93, "TASK": 2.71, "r²SCAN": 2.14}, "+4/+2": {"HSE06": 1.88, "HISS": 2.57, "TASK": 1.11, "r²SCAN": 0.92}, "+3/+2, which are never the lowest together in HSE06": {"HSE06": 0.63, "HISS": 1.22, "TASK": -0.49, "r²SCAN": -0.31}, "+2/+1, which are never the lowest together in HSE06": {"HSE06": 3.87, "HISS": 4.71, "TASK": 3.41, "r²SCAN": 2.92}, "+2/0": {"HSE06": 3.29, "HISS": 3.9, "TASK": 2.52, "r²SCAN": 2.43}, "+1/0, which are never the lowest together in HSE06": {"HSE06": 2.71, "HISS": 3.09, "TASK": 1.63, "r²SCAN": 1.95}}}, "agreement_of_the_functionals": {"spread_of_the_binding_energy_at_mid-gap": "0.15 eV, or 3% of HSE06's binding energy", "all_give_the_reaction_with_the_elements_one_sign": true}, "bare_at_mid-gap_in_HSE06": [{"charge": "+2", "net_spin_moment_mu_B": 0, "atoms": [{"atom": "Si165", "bonds_angstrom": {"O189": 1.602, "O235": 1.604, "O227": 1.615, "O187": 1.778}, "bond_angles_degrees": [101.6, 107.7, 108.2, 108.9, 113.4, 116.2], "iao_charge": 1.85, "iao_charge_in_the_clean_stack": 1.83}, {"atom": "Ga46", "bonds_angstrom": {"O108": 1.852, "O113": 1.92, "O142": 1.93, "O102": 2.018, "O129": 2.09}, "iao_charge": 1.14, "iao_charge_in_the_clean_stack": 1.12}, {"atom": "Ga53", "bonds_angstrom": {"O95": 1.834, "O138": 1.843, "O116": 1.919, "O137": 1.943, "O113": 2.234}, "iao_charge": 1.14, "iao_charge_in_the_clean_stack": 1.12}, {"atom": "Ga47", "bonds_angstrom": {"O103": 1.837, "O125": 1.855, "O116": 1.984, "O102": 2.016, "O144": 2.084}, "iao_charge": 1.13, "iao_charge_in_the_clean_stack": 1.12}, {"atom": "Ga59", "bonds_angstrom": {"O149": 1.767, "O141": 1.814, "O137": 1.837, "O224": 2.299}, "bond_angles_degrees": [78.4, 88.3, 107.5, 109.7, 125.2, 149.9], "iao_charge": 1.18, "iao_charge_in_the_clean_stack": 1.16}, {"atom": "O220", "bonds_angstrom": {"Si174": 1.615, "Si182": 1.63}, "bond_angles_degrees": [137.1], "iao_charge": -0.9, "iao_charge_in_the_clean_stack": -0.84}], "distances_across_the_defect_angstrom": {"Ga53–Ga47": 3.4, "Ga46–Ga53": 3.42, "Ga46–Ga47": 3.51, "Si165–Ga46": 4.76, "Si165–Ga53": 5.0, "Si165–Ga47": 5.11}, "new_bonds_angstrom": {"Si165–O187": 1.78}, "broken_bonds_angstrom": {"Ga59–O220": 2.84}, "largest_move_of_a_host_atom_angstrom": {"within 5 Å": 1.49, "beyond": 0.57}, "included_correction_for_periodic_images_eV": 0.56}], "passivated_in_HSE06": [{"charge": "+4", "net_spin_moment_mu_B": 0, "atoms": [{"atom": "H250", "bonds_angstrom": {"O138": 0.981}, "iao_charge": 0.38}, {"atom": "H251", "bonds_angstrom": {"O137": 0.965}, "iao_charge": 0.41}, {"atom": "Si165", "bonds_angstrom": {"O227": 1.615, "O189": 1.615, "O235": 1.617, "O187": 1.757}, "bond_angles_degrees": [103.3, 108.9, 109.2, 109.5, 111.9, 113.8], "iao_charge": 1.85, "iao_charge_in_the_clean_stack": 1.83}, {"atom": "Ga46", "bonds_angstrom": {"O108": 1.848, "O142": 1.913, "O102": 1.978, "O113": 2.004, "O129": 2.051}, "iao_charge": 1.15, "iao_charge_in_the_clean_stack": 1.12}, {"atom": "Ga53", "bonds_angstrom": {"O95": 1.793, "O116": 1.834, "O138": 1.865, "O113": 1.881}, "bond_angles_degrees": [101.2, 103.0, 103.6, 112.3, 114.1, 122.8], "iao_charge": 1.14, "iao_charge_in_the_clean_stack": 1.12}, {"atom": "Ga47", "bonds_angstrom": {"O103": 1.837, "O125": 1.866, "O116": 1.988, "O102": 2.015, "O144": 2.039}, "iao_charge": 1.14, "iao_charge_in_the_clean_stack": 1.12}, {"atom": "Ga52", "bonds_angstrom": {"O91": 1.859, "O114": 1.873, "O132": 1.918, "O129": 1.973, "O113": 2.046}, "iao_charge": 1.14, "iao_charge_in_the_clean_stack": 1.11}, {"atom": "O138", "bonds_angstrom": {"H250": 0.981, "Ga53": 1.865, "Ga58": 2.193}, "bond_angles_degrees": [99.9, 102.5, 128.6], "iao_charge": -0.75, "iao_charge_in_the_clean_stack": -0.79}], "distances_across_the_defect_angstrom": {"Ga46–Ga53": 3.18, "Ga53–Ga47": 3.36, "Ga46–Ga47": 3.52, "Si165–Ga46": 4.87, "Si165–Ga47": 5.12, "Si165–Ga53": 5.28}, "new_bonds_angstrom": {"Ga59–O224": 1.98, "O137–H251": 0.97, "O138–H250": 0.98, "Si165–O187": 1.76}, "broken_bonds_angstrom": {"Ga52–O138": 3.13, "Ga53–O137": 3.21, "Ga59–O220": 2.61}, "largest_move_of_a_host_atom_angstrom": {"within 5 Å": 1.52, "beyond": 0.45}, "included_correction_for_periodic_images_eV": 1.77}, {"charge": "+3", "net_spin_moment_mu_B": 1, "atoms": [{"atom": "H250", "bonds_angstrom": {"O138": 0.977}, "iao_charge": 0.39}, {"atom": "H251", "bonds_angstrom": {"O137": 0.965}, "iao_charge": 0.41}, {"atom": "Si165", "bonds_angstrom": {"O235": 1.611, "O227": 1.613, "O189": 1.614, "O187": 1.772}, "bond_angles_degrees": [102.4, 108.3, 108.5, 109.6, 112.2, 115.3], "iao_charge": 1.85, "iao_charge_in_the_clean_stack": 1.83}, {"atom": "Ga46", "bonds_angstrom": {"O108": 1.909, "O142": 1.942, "O102": 2.028, "O113": 2.074, "O129": 2.098}, "iao_charge": 0.99, "iao_charge_in_the_clean_stack": 1.12}, {"atom": "Ga53", "bonds_angstrom": {"O95": 1.834, "O116": 1.859, "O113": 1.893, "O138": 1.896}, "bond_angles_degrees": [98.1, 104.2, 105.4, 106.2, 106.8, 133.0], "iao_charge": 1.06, "iao_charge_in_the_clean_stack": 1.12}, {"atom": "Ga47", "bonds_angstrom": {"O103": 1.866, "O125": 1.871, "O116": 2.027, "O102": 2.039, "O144": 2.081}, "iao_charge": 1.06, "iao_charge_in_the_clean_stack": 1.12}, {"atom": "Ga52", "bonds_angstrom": {"O91": 1.859, "O114": 1.882, "O132": 1.91, "O129": 1.961, "O113": 2.003}, "iao_charge": 1.13, "iao_charge_in_the_clean_stack": 1.11}, {"atom": "O138", "bonds_angstrom": {"H250": 0.977, "Ga53": 1.896, "Ga58": 2.051}, "bond_angles_degrees": [101.0, 102.9, 134.0], "iao_charge": -0.73, "iao_charge_in_the_clean_stack": -0.79}], "distances_across_the_defect_angstrom": {"Ga46–Ga53": 2.99, "Ga53–Ga47": 3.23, "Ga46–Ga47": 3.34, "Si165–Ga46": 4.72, "Si165–Ga47": 5.06, "Si165–Ga53": 5.12}, "new_bonds_angstrom": {"Ga59–O224": 2.0, "O137–H251": 0.96, "O138–H250": 0.98, "Si165–O187": 1.77}, "broken_bonds_angstrom": {"Ga52–O138": 3.14, "Ga53–O137": 3.11, "Ga59–O220": 2.79}, "largest_move_of_a_host_atom_angstrom": {"within 5 Å": 1.52, "beyond": 0.46}, "hirshfeld_spins": {"Ga46": 0.2, "Ga47": 0.11, "Ga53": 0.11, "O102": 0.07}, "hyperfine_couplings_MHz": [{"atom": "Ga46", "isotope": "Ga-69", "isotropic": 1633.1, "principal_values": [1604.3, 1605.8, 1689.1]}, {"atom": "Ga47", "isotope": "Ga-69", "isotropic": 497.0, "principal_values": [482.9, 484.0, 523.9]}, {"atom": "Ga53", "isotope": "Ga-69", "isotropic": 457.5, "principal_values": [444.3, 445.7, 482.6]}, {"atom": "O102", "isotope": "O-17", "isotropic": -179.9, "principal_values": [-195.2, -173.2, -171.3]}], "localised_orbitals": [{"eV": 2.35, "spin": "up", "filling": 1.0, "share_on_the_near_atoms": 0.71, "largest_shares": {"Ga46": 0.19, "Ga47": 0.1, "Ga53": 0.09, "O102": 0.08}}, {"eV": 3.48, "spin": "down", "filling": 0.0, "share_on_the_near_atoms": 0.48, "largest_shares": {"Ga46": 0.1, "Ga47": 0.07, "Ga53": 0.06, "O102": 0.05}}], "included_correction_for_periodic_images_eV": 1.11}, {"charge": "+2", "net_spin_moment_mu_B": 0, "atoms": [{"atom": "H250", "bonds_angstrom": {"O235": 0.962}, "iao_charge": 0.42}, {"atom": "H251", "bonds_angstrom": {"Si165": 1.479}, "iao_charge": -0.19}, {"atom": "Si165", "bonds_angstrom": {"H251": 1.479, "O189": 1.607, "O227": 1.615, "O125": 1.672}, "bond_angles_degrees": [104.1, 106.3, 106.6, 112.0, 113.1, 114.6], "iao_charge": 1.6, "iao_charge_in_the_clean_stack": 1.83}, {"atom": "Ga46", "bonds_angstrom": {"O108": 1.852, "O113": 1.888, "O142": 1.903, "O102": 2.047, "O129": 2.069}, "iao_charge": 1.14, "iao_charge_in_the_clean_stack": 1.12}, {"atom": "Ga53", "bonds_angstrom": {"O138": 1.828, "O95": 1.831, "O137": 1.904, "O116": 1.968}, "bond_angles_degrees": [89.8, 98.0, 101.2, 102.9, 106.7, 152.9], "iao_charge": 1.14, "iao_charge_in_the_clean_stack": 1.12}, {"atom": "Ga47", "bonds_angstrom": {"O103": 1.831, "O116": 1.935, "O144": 1.964, "O125": 1.984, "O102": 2.006}, "iao_charge": 1.11, "iao_charge_in_the_clean_stack": 1.12}, {"atom": "Ga48", "bonds_angstrom": {"O121": 1.893, "O110": 1.905, "O145": 1.911, "O103": 1.982, "O112": 2.05}, "iao_charge": 1.14, "iao_charge_in_the_clean_stack": 1.14}, {"atom": "O125", "bonds_angstrom": {"Si165": 1.672, "Ga47": 1.984, "Ga54": 2.15}, "bond_angles_degrees": [101.0, 109.7, 121.6], "iao_charge": -0.81, "iao_charge_in_the_clean_stack": -0.78}], "distances_across_the_defect_angstrom": {"Si165–Ga47": 2.99, "Ga53–Ga47": 3.4, "Ga46–Ga53": 3.44, "Ga46–Ga47": 3.47, "Si165–Ga53": 3.83, "Si165–Ga46": 4.61}, "new_bonds_angstrom": {"Ga59–O203": 2.2, "O125–Si165": 1.67, "Si165–H251": 1.48, "O235–H250": 0.96}, "broken_bonds_angstrom": {"Ga48–O125": 2.63, "Si165–O235": 3.78}, "largest_move_of_a_host_atom_angstrom": {"within 5 Å": 1.81, "beyond": 0.96}, "included_correction_for_periodic_images_eV": 0.3, "near_atoms_angstrom": {"H251": [-0.01, -0.06, 0.83], "Si165": [-0.94, -1.12, 1.27], "O125": [-1.57, -1.72, -0.16], "Ga53": [-1.03, 1.45, -1.58], "Ga47": [-0.14, -1.83, -1.53], "O137": [-2.39, 0.89, -0.37], "O116": [-1.02, -0.34, -2.39], "Ga46": [2.31, 0.63, -1.51], "O138": [-0.24, 2.84, -0.69], "O102": [1.68, -1.22, -2.13], "O144": [0.91, -2.83, -0.2], "O227": [-0.07, -2.18, 2.12], "O142": [3.02, -0.43, -0.1], "O235": [1.25, 1.85, 2.1], "O189": [-2.06, -0.55, 2.27], "O113": [1.06, 1.6, -2.54], "H250": [1.88, 1.17, 2.33], "O129": [2.3, 2.33, -0.34], "Ga56": [2.55, -2.14, -0.54], "Ga54": [-3.09, -0.67, -1.25], "Si152": [1.78, 3.02, 1.13], "Ga52": [1.38, 3.45, -1.69], "O103": [-0.73, -3.28, -2.49], "O95": [-1.86, 2.43, -2.89], "O108": [3.87, 1.05, -2.42], "O112": [-3.29, -2.37, -2.35], "Ga48": [-2.28, -3.9, -1.43], "O145": [-1.23, -4.78, -0.1], "O121": [-3.96, -4.16, -0.6], "O110": [-2.8, -5.27, -2.66]}}, {"charge": "+1", "net_spin_moment_mu_B": 1, "atoms": [{"atom": "H250", "bonds_angstrom": {"O235": 0.961}, "iao_charge": 0.42}, {"atom": "H251", "bonds_angstrom": {"Si165": 1.464}, "iao_charge": -0.17}, {"atom": "Si165", "bonds_angstrom": {"H251": 1.464, "O189": 1.617, "O227": 1.628, "O125": 1.669}, "bond_angles_degrees": [106.2, 107.6, 108.1, 109.8, 112.3, 112.8], "iao_charge": 1.57, "iao_charge_in_the_clean_stack": 1.83}, {"atom": "Ga46", "bonds_angstrom": {"O108": 1.932, "O142": 1.942, "O113": 1.946, "O129": 2.09, "O102": 2.098}, "iao_charge": 0.97, "iao_charge_in_the_clean_stack": 1.12}, {"atom": "Ga53", "bonds_angstrom": {"O138": 1.849, "O95": 1.88, "O137": 1.939, "O116": 2.009, "O113": 2.223}, "iao_charge": 1.05, "iao_charge_in_the_clean_stack": 1.12}, {"atom": "Ga47", "bonds_angstrom": {"O103": 1.863, "O116": 1.948, "O144": 1.988, "O125": 2.004, "O102": 2.011}, "iao_charge": 1.04, "iao_charge_in_the_clean_stack": 1.12}, {"atom": "Ga48", "bonds_angstrom": {"O121": 1.901, "O145": 1.906, "O110": 1.913, "O103": 1.975, "O112": 2.035}, "iao_charge": 1.14, "iao_charge_in_the_clean_stack": 1.14}, {"atom": "O125", "bonds_angstrom": {"Si165": 1.669, "Ga47": 2.004, "Ga54": 2.136}, "bond_angles_degrees": [99.2, 110.8, 123.9], "iao_charge": -0.81, "iao_charge_in_the_clean_stack": -0.78}], "distances_across_the_defect_angstrom": {"Si165–Ga47": 3.03, "Ga46–Ga53": 3.15, "Ga53–Ga47": 3.26, "Ga46–Ga47": 3.27, "Si165–Ga53": 3.89, "Si165–Ga46": 4.55}, "new_bonds_angstrom": {"Ga59–O203": 2.25, "O125–Si165": 1.67, "Si165–H251": 1.46, "O235–H250": 0.96}, "broken_bonds_angstrom": {"Ga48–O125": 2.64, "Si165–O235": 3.92}, "largest_move_of_a_host_atom_angstrom": {"within 5 Å": 1.91, "beyond": 1.13}, "hirshfeld_spins": {"Ga46": 0.22, "Ga53": 0.12, "Ga47": 0.1, "O113": 0.06}, "hyperfine_couplings_MHz": [{"atom": "Ga46", "isotope": "Ga-69", "isotropic": 1579.4, "principal_values": [1546.3, 1547.7, 1644.2]}, {"atom": "Ga53", "isotope": "Ga-69", "isotropic": 556.9, "principal_values": [539.1, 539.9, 591.8]}, {"atom": "Ga47", "isotope": "Ga-69", "isotropic": 506.2, "principal_values": [493.6, 493.8, 531.2]}, {"atom": "O102", "isotope": "O-17", "isotropic": -150.5, "principal_values": [-160.8, -146.0, -144.6]}], "localised_orbitals": [{"eV": 3.14, "spin": "up", "filling": 1.0, "share_on_the_near_atoms": 0.73, "largest_shares": {"Ga46": 0.2, "Ga53": 0.1, "Ga47": 0.08, "O113": 0.07}}, {"eV": 4.28, "spin": "down", "filling": 0.0, "share_on_the_near_atoms": 0.37, "largest_shares": {"Ga46": 0.08, "Ga47": 0.05, "Ga53": 0.05, "O102": 0.04}}], "included_correction_for_periodic_images_eV": 0.08}, {"charge": "0", "net_spin_moment_mu_B": 0, "atoms": [{"atom": "H250", "bonds_angstrom": {"Ga46": 1.66}, "iao_charge": -0.2}, {"atom": "H251", "bonds_angstrom": {"Si165": 1.448}, "iao_charge": -0.19}, {"atom": "Si165", "bonds_angstrom": {"H251": 1.448, "O189": 1.618, "O227": 1.637, "O235": 1.649}, "bond_angles_degrees": [104.4, 105.9, 109.7, 111.4, 112.4, 112.5], "iao_charge": 1.6, "iao_charge_in_the_clean_stack": 1.83}, {"atom": "Ga46", "bonds_angstrom": {"H250": 1.66, "O108": 1.933, "O142": 1.989, "O113": 2.043, "O102": 2.101, "O129": 2.113}, "iao_charge": 0.99, "iao_charge_in_the_clean_stack": 1.12}, {"atom": "Ga53", "bonds_angstrom": {"O138": 1.871, "O95": 1.917, "O116": 1.95, "O137": 1.953, "O113": 2.098}, "iao_charge": 1.09, "iao_charge_in_the_clean_stack": 1.12}, {"atom": "Ga47", "bonds_angstrom": {"O103": 1.863, "O125": 1.865, "O116": 1.978, "O102": 1.999, "O144": 2.09}, "iao_charge": 1.12, "iao_charge_in_the_clean_stack": 1.12}, {"atom": "Ga59", "bonds_angstrom": {"O149": 1.777, "O141": 1.807, "O137": 1.813, "O104": 2.122}, "bond_angles_degrees": [82.4, 84.3, 114.8, 115.0, 121.2, 128.1], "iao_charge": 1.17, "iao_charge_in_the_clean_stack": 1.16}, {"atom": "O220", "bonds_angstrom": {"Si174": 1.604, "Si182": 1.611}, "bond_angles_degrees": [141.3], "iao_charge": -0.92, "iao_charge_in_the_clean_stack": -0.84}], "distances_across_the_defect_angstrom": {"Ga46–Ga53": 3.04, "Ga53–Ga47": 3.26, "Ga46–Ga47": 3.27, "Si165–Ga46": 3.97, "Si165–Ga53": 4.03, "Si165–Ga47": 4.27}, "new_bonds_angstrom": {"Ga46–H250": 1.66, "Ga59–O104": 2.12, "Si165–H251": 1.45}, "broken_bonds_angstrom": {"Ga59–O220": 3.76}, "largest_move_of_a_host_atom_angstrom": {"within 5 Å": 0.97, "beyond": 0.45}, "localised_orbitals": [{"eV": 0.38, "spin": "both", "filling": 1.0, "share_on_the_near_atoms": 0.86, "largest_shares": {"H250": 0.27, "H251": 0.16, "O113": 0.06, "O189": 0.06}}], "included_correction_for_periodic_images_eV": -0.03}], "hydrogen's_vibrations_in_r²SCAN": {"charge": "+2", "stretches_with_only_that_bond's_atoms_moving_per_cm": [{"bond": "O235–H250", "length_angstrom": 0.965, "with_H": {"harmonic": 3774, "anharmonic_fundamental": 3603}, "with_D": {"harmonic": 2748, "anharmonic_fundamental": 2656}}, {"bond": "Si165–H251", "length_angstrom": 1.481, "with_H": {"harmonic": 2199, "anharmonic_fundamental": 2127}, "with_D": {"harmonic": 1582, "anharmonic_fundamental": 1545}}], "harmonic_modes_of_its_H_with_all_other_atoms_held_per_cm": [441, 803, 813, 914, 2167, 3668], "their_zero_point_energy_eV": {"H": 0.546, "D": 0.386}}, "higher_forms_with_the_passivant": {"charge +4": {"r²SCAN": [{"eV_higher": 0.61, "net_spin_moment_mu_B": 0, "new_bonds_angstrom": {"Ga41–O87": 2.22, "Ga41–O120": 2.09, "Ga56–O97": 2.19, "O138–H251": 0.97, "O142–H250": 0.98, "Si165–O187": 1.74}, "broken_bonds_angstrom": {"Ga41–O102": 3.67, "Ga49–O120": 2.51, "Ga52–O138": 2.93}}, {"eV_higher": 0.72, "net_spin_moment_mu_B": 0, "new_bonds_angstrom": {"O129–H251": 0.98, "O137–H250": 0.97, "Si165–O187": 1.73}, "broken_bonds_angstrom": {"Ga46–O129": 2.93}}, {"eV_higher": 0.78, "net_spin_moment_mu_B": 0, "new_bonds_angstrom": {"Ga41–O87": 2.18, "Ga41–O120": 2.12, "Ga56–O94": 2.29, "Ga56–O97": 2.13, "O116–H250": 0.99, "O142–H251": 0.98, "Si165–O187": 1.74}, "broken_bonds_angstrom": {"Ga41–O102": 3.82, "Ga47–O116": 2.63, "Ga49–O120": 2.43}}]}, "charge +2": {"r²SCAN": [{"eV_higher": 0.09, "net_spin_moment_mu_B": 0, "new_bonds_angstrom": {"Ga59–O203": 2.2, "O125–Si165": 1.67, "Si165–H251": 1.48, "O235–H250": 0.96}, "broken_bonds_angstrom": {"Ga48–O125": 2.56, "Si165–O235": 3.74}}, {"eV_higher": 0.56, "net_spin_moment_mu_B": 0, "new_bonds_angstrom": {"Ga56–O227": 1.82, "Ga59–O224": 2.06, "O125–Si165": 1.65, "O137–Si165": 1.67, "Si165–H251": 1.48, "O235–H250": 0.96}, "broken_bonds_angstrom": {"Ga48–O125": 2.73, "Ga53–O137": 2.37, "Ga55–O112": 2.36, "Ga56–O102": 3.06, "Si165–O227": 3.74, "Si165–O235": 3.65}}, {"eV_higher": 0.98, "net_spin_moment_mu_B": 0, "new_bonds_angstrom": {"O132–Si152": 1.73, "Si165–H251": 1.49, "O235–H250": 0.97}, "broken_bonds_angstrom": {"Ga46–O129": 2.55, "Ga52–O132": 2.36, "Ga53–O113": 2.49, "Si152–O235": 3.09}}, {"eV_higher": 1.18, "net_spin_moment_mu_B": 0, "new_bonds_angstrom": {"Si165–H251": 1.46, "O235–H250": 0.98}}, {"eV_higher": 1.21, "net_spin_moment_mu_B": 0, "new_bonds_angstrom": {"Si165–H251": 1.48, "O187–H250": 0.98}}, {"eV_higher": 1.56, "net_spin_moment_mu_B": 0, "new_bonds_angstrom": {"O142–Si165": 1.74, "Si165–H251": 1.49, "O189–H250": 0.97}, "broken_bonds_angstrom": {"Ga46–O142": 2.36, "Si165–O189": 3.11}}, {"eV_higher": 2.18, "net_spin_moment_mu_B": 0, "new_bonds_angstrom": {"O137–H250": 0.98, "O138–H251": 0.98}, "broken_bonds_angstrom": {"Ga52–O138": 2.54}}, {"eV_higher": 2.3, "net_spin_moment_mu_B": 0, "new_bonds_angstrom": {"O137–H251": 0.98, "O142–H250": 0.98}}, {"eV_higher": 2.6, "net_spin_moment_mu_B": 0, "new_bonds_angstrom": {"O138–H250": 0.97, "O144–H251": 0.98}, "broken_bonds_angstrom": {"Ga47–O144": 2.51, "Ga52–O138": 2.42}}, {"eV_higher": 3.31, "net_spin_moment_mu_B": 0, "new_bonds_angstrom": {"O116–H250": 0.99, "O142–H251": 0.98}, "broken_bonds_angstrom": {"Ga53–O113": 2.57}}]}, "charge +1": {"r²SCAN": [{"eV_higher": 0.1, "net_spin_moment_mu_B": 1, "new_bonds_angstrom": {"Ga59–O203": 2.23, "O125–Si165": 1.67, "Si165–H251": 1.46, "O235–H250": 0.96}, "broken_bonds_angstrom": {"Ga48–O125": 2.57, "Si165–O235": 3.92}}, {"eV_higher": 1.18, "net_spin_moment_mu_B": 1, "new_bonds_angstrom": {"Si165–H251": 1.62, "H250–H251": 0.99}}]}, "charge 0": {"r²SCAN": [{"eV_higher": 0.26, "net_spin_moment_mu_B": 0, "new_bonds_angstrom": {"Ga41–H251": 1.52, "Si165–H250": 1.47}, "broken_bonds_angstrom": {"Ga41–O102": 2.89, "Ga59–O220": 3.07}}, {"eV_higher": 0.94, "net_spin_moment_mu_B": 0, "new_bonds_angstrom": {"Ga46–Ga53": 2.63, "Ga59–O203": 2.27, "O125–Si165": 1.66, "Si165–H251": 1.46, "O235–H250": 0.96}, "broken_bonds_angstrom": {"Ga48–O125": 2.61, "Si165–O235": 4.11}}, {"eV_higher": 1.17, "net_spin_moment_mu_B": 0, "new_bonds_angstrom": {"Ga50–O129": 2.14, "Ga59–O104": 2.06, "O142–H250": 0.97, "Si165–H251": 1.45}, "broken_bonds_angstrom": {"Ga46–O142": 2.87, "Ga59–O220": 3.75}}, {"eV_higher": 2.13, "net_spin_moment_mu_B": 0, "new_bonds_angstrom": {"Ga59–O104": 2.08, "Si165–H251": 1.44, "O235–H250": 0.98}, "broken_bonds_angstrom": {"Ga59–O220": 3.91}}]}}, "run_times": ["r²SCAN relaxation in our DFT code (249 atoms): 51 s on 16 vCPUs (AMD EPYC).", "search of the defect's forms with the learned potential PET-MAD, 6 runs (248 to 250 atoms): 311 to 738 s each on 16 vCPUs (AMD EPYC, Intel Xeon).", "r²SCAN single point with a search for lower states in our DFT code (249 atoms): 101 s on 16 vCPUs (AMD EPYC).", "r²SCAN rough single points on the proposed forms in our DFT code, 16 runs (248 to 250 atoms): 55 to 196 s each on 16 vCPUs (AMD EPYC, AMD EPYC 9755, Intel Xeon, Intel Xeon 6975P-C, Intel Xeon Platinum 8488C).", "r²SCAN relaxation in our DFT code, 67 runs (248 to 250 atoms): 11 to 31 s each on one H100.", "relaxations with a learned potential, and not DFT, 19 runs (248 to 250 atoms): 4 to 17 s each on one shared H100.", "r²SCAN single point with a search for lower states in our DFT code, 11 runs (248 to 250 atoms): 12 to 15 s each on one H100.", "HSE06 relaxation in our DFT code (249 atoms): 293 s on 16 vCPUs (AMD EPYC).", "HSE06 single point with a search for lower states in our DFT code (249 atoms): 37 s on one H200.", "HSE06 relaxation in our DFT code, 11 runs (248 to 250 atoms): 15 to 39 s each on one H100.", "HSE06 single point with a search for lower states in our DFT code, 11 runs (248 to 250 atoms): 34 to 45 s each on one H100.", "HISS single point with a search for lower states in our DFT code, 9 runs (248 to 250 atoms): 49 to 61 s each on one H100.", "TASK single point with a search for lower states in our DFT code, 8 runs (248 to 250 atoms): 12 to 16 s each on one H100.", "TASK single point with a search for lower states in our DFT code (249 atoms): 143 s on 16 vCPUs (AMD EPYC).", "r²SCAN displacements of hydrogen in our DFT code (250 atoms): 1,799 s on 16 vCPUs (AMD EPYC 9755)."]}